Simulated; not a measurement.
{"formula": "Ni2RhAu", "space_group": "P4/mmm", "property": "optical response and colour of a metal", "method": {"name": "r²SCAN", "program": "dft", "known_error": "In our tests on 21 metals, its reflectance near 633 nm missed the measured one by 4 percentage points in the median, but by 19 to 28 in copper, TiN and AuAl₂, and in an earlier test by 38 in VN."}, "notes": ["The spectrum is that of independent particles, without local fields or spin–orbit coupling. The free electrons' damping isn't calculated, but taken as 0.1 eV. The transitions between bands are smeared by 0.1 eV, and their lifetimes, which would smooth peaks and dips, are left out.", "A reflectance is a flat surface's at normal incidence, and the colour is that of its mirror reflection in daylight. They and ε are means over polarisations. The film is free-standing and has that mean ε, and the sunlight is AM1.5G. The sphere is far smaller than the wavelength, and a value for a range is a mean over photon energy.", "r²SCAN puts the filled d bands of Au too high, so any transitions from them begin too low, in a true metal by some tenths of an eV. These are the figures of the magnetic order that is given, and can change much with that order. The plasma energy and colour can be far off if the moments are false.", "The lowest plasmon is taken as the first energy at which ε₁ rises through zero with an ε₂ under 2, or under 5 if that zero is sharp.", "The remaining notes are on the crystal's structure and ground state.", "The magnetic orders were compared without spin–orbit coupling, which is strong on Rh, and can change which is lowest.", "r²SCAN can give a metal moments that are too large, or that the real one lacks, and can choose the wrong order."], "caution": "The crystal's structure or ground state is in some doubt; see the notes after the results.", "values": {"unscreened_plasma_energy_of_free_electrons_eV": 5.98, "least_unscreened_plasma_energy_over_polarisations_eV": 5.62, "polarisation_of_plasmon_and_onset": "none, as they are those of the mean ε", "lowest_plasmon_eV": null, "interband_onset_eV": null, "reflectance_percent": {"450 nm": 63, "550 nm": 69, "633 nm": 72, "650 nm": 72}, "permittivity_at_633_nm": {"ε1": -17, "ε2": 23}, "interband_ε2": {"0.5 eV": 109, "0.75 eV": 78, "1 eV": 58, "1.25 eV": 43, "1.5 eV": 32, "2 eV": 22, "3 eV": 12, "5 eV": 5.0}, "plasmonic_quality_−ε1/ε2_at_633_nm": 0.74, "colour_CIELAB": {"L*": 87, "a*": 1, "b*": 5, "C*": 5}, "sunlight_absorbed_by_an_opaque_piece_percent": 27, "daylight_through_a_10_nm_film_percent": 21, "width_of_hyperbolic_range_eV": 0.0, "absorption_of_a_small_sphere_in_water_um2_per_um3": {"400 to 700 nm": 15, "700 to 1350 nm": 2.8}, "mean_interband_ε2_from_800_to_2500_nm": 60}, "structure": {"cell": {"a": 2.711, "c": 7.216}, "sites": [["Ni", "2g", 0, 0, 0.2349], ["Rh", "1c", 0.5, 0.5, 0], ["Au", "1d", 0.5, 0.5, 0.5]], "relaxed_in": "r²SCAN", "starting_structure": "a calculated one from the Alexandria database"}, "ground_state": {"method": "r²SCAN", "program": "dft", "energy_above_hull_meV_per_atom": 74, "magnetic_order": "ferromagnetic", "kind_of_order_is_decided_in_this_method": false}, "notes_on_the_results": {"notes": ["The free electrons' plasma energy is 5.98 eV (6.1 across c and 5.6 along c). The mean ε₁ first rises through zero at 9.38 eV, but with an ε₂ of 2.5 that is too damped to count as a plasmon. With such a loss a zero counts only if its width is under a fifth of its energy, and this one's width is 5.33 eV. The mean ε has no plasmon up to 24 eV.", "The mean ε₂ of the transitions between bands is already over 1 at 0.3 eV, the lowest energy that is looked at, so no onset is given.", "At 633 nm, depending on the polarisation, it reflects 73% across c and 70% along c, a contrast of 3 points.", "The absorption of a small sphere of it in water has no strong, clear peak between 0.5 and 5 eV, but rises to 102 μm² per μm³ by 5 eV. The sphere's plasmon needs ε₁ near −3.5 and a small ε₂.", "From 7.20 eV to 8 eV, the highest that is looked at, ε₁ is negative for one polarisation and positive for another. But to count as hyperbolic it has to be larger in size than ε₂ in both, and no such range is 0.05 eV wide. Within that stretch it comes nearest at 7.84 eV, where ε is −0.28 + 3.3i across c and 0.25 + 3.4i along c.", "The remaining notes are on the crystal's structure and ground state.", "The magnetic order is undecided, since the lowest states are too close to rank with confidence."]}, "run_times": {"this_property": ["r²SCAN single point with independent-particle optics (4 atoms, 3,888 k-points, 72 bands, k·p interpolation between the k-points, spin-polarised): 3.9 min on 4 vCPUs (Intel Xeon)."]}}